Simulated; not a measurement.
{"formula": "C", "crystal": "diamond", "space_group": "Fd-3m", "property": "how much a point defect lowers the lattice thermal conductivity", "of": {"defect": "Ge on C's site", "site": "8a (0.125, 0.125, 0.125)", "charge": 0, "unpaired_electrons": 0, "guest's_distance_from_that_site_in_r²SCAN_Å": 0.0, "masses_amu": {"Ge": 72.6, "C": 12.0}, "1e20_per_cm3_as_percent_of_the_atoms": 0.056}, "series": ["Defects on C's site in diamond, at a charge of 0, as scatterers of heat", "Ge on C's site in diamond, at each charge, as a scatterer of heat", "Ge on C's site in different crystals, at a charge of 0, as a scatterer of heat"], "method": {"programs": "VASP 6.6.1 for the forces, phono3py 4.13 for three-phonon scattering and the Boltzmann equation, FourPhonon 1.3 for four-phonon scattering, and our own scripts for the sum over the three lowest branches, isotope scattering (by Tamura's formula), relaxations, force constants and T-matrix", "steps": ["The defect's spin and starting structure were taken from a separate search of ours in VASP, among several structures. By that search's energies in r²SCAN, set against HSE06's band edges, this is its stable charge for Fermi levels from 0 to 5.3 eV above the valence-band top, in a gap of 5.3 eV.", "It was relaxed in r²SCAN in supercells of 64 and 216 sites, and from r²SCAN's structure in HSE06 and in PBEsol in 64, each at that method's own lattice constants. Since one k-point can distort a defect in the small supercell, r²SCAN relaxed it there with 4 symmetric ones, and the force that one alone then leaves was taken out of the other two methods' relaxations. Its distances and stretching constants are given for the large supercell in r²SCAN, and for the small one in the other two.", "In each of those, force constants were calculated for the guest and its first neighbours, and for any far-moved or spin-bearing atoms and their neighbours, by moves of ±0.02 Å, with symmetry used for equivalent atoms. In r²SCAN's small supercell that was done for the nearest 17 atoms, out to about the second neighbours, and every method takes the outer ones' part from there. HSE06 and PBEsol take the change from the small supercell to the large one from r²SCAN. Further out, to about 7 Å, the change in the force constants comes from the defect's strain and the pure crystal's third-order constants.", "Each phonon's rate of scattering is the T-matrix's, which holds to all orders for one defect in an endless crystal (after Mingo and others, 2010). It's averaged over the defect's orientations, multiplied by the concentration, and added to the phonon's other rates. A rate that is given for a frequency is a weighted mean over the phonons within about 12% of it, each scaled to it as the fourth power (or within about 20% and as the square, for the pure crystal's). So near a sharp resonance it can be far from the rate at that very frequency. Mass and bonds interfere, so their separate parts don't add up to the whole. A resonance here is a frequency at which one scattering channel's phase shift rises through an odd multiple of π/2, where that channel scatters as strongly as it can. It may be sharp or very broad, and is counted only if the shift goes on by at least 0.1π before it falls back. The shifts are found with the crystal's spectrum smoothed over about 0.2% of its highest frequency, so a resonance that needs a sharper feature of that spectrum, such as a flat band's edge, isn't counted. In 200 tests on coarser grids of frequencies and wavevectors, 96% gave the same result within 3%. In the others the lowest resonance moved by up to 60%, or was found on only one grid.", "The pure crystal was relaxed in each method, at 0 K and with no thermal expansion. HSE06's was relaxed in r²SCAN with the hybrid's change in the forces and stress added, as found in a supercell of 64 atoms.", "Its harmonic force constants come from moving each atom by ±0.02 Å, in r²SCAN in a supercell of 216 atoms. HSE06's and PBEsol's are those, plus the method's own difference from r²SCAN in 64 atoms. Each supercell has one k-point, away from Γ, and a cutoff of 420 eV.", "Its third- and fourth-order constants were fitted to the forces in small, randomly shaken supercells, in r²SCAN and in PBEsol. HSE06 has no fit of its own. It takes r²SCAN's, with the third order multiplied by 1.06, the ratio of the two methods' cubic forces in one shaken supercell.", "The conductivity is the lattice's alone, with three-phonon, four-phonon and natural isotope scattering, and is a mean over directions unless one is named. Relaxation times were summed over a mesh of 29,791 wavevectors, except in the three lowest branches, which our own script summed over 6,000 distinct ones that crowd towards Γ. There the three- and four-phonon rates are interpolated, with the three-phonon ones near Γ calculated on meshes two and four times as fine. For longer waves than were calculated, both are taken to fall as the square of the frequency. What the full solution of the Boltzmann equation adds to the relaxation times' result was taken from a mesh of 9,261 wavevectors, and the tunnelling between branches was added."], "known_error": "This method missed our pass mark against measurements at 300 K. For 11 impurities that give few free carriers, r²SCAN's added thermal resistivity is typically off by a factor of 1.6, either way, where the mark was 1.5. The worst three are off by 2.5 to 3, and the conductivity itself typically by 22%. Of 21 pairs of their samples that differ clearly, 15 are in the right order. A twelfth impurity gave no result. The change in the force constants is cut off beyond the nearest atoms, in every method alike. Against r²SCAN's own forces for a frozen sound wave, on ten dopants, that put the bonds' part of the scattering off by about 10% in the middle of the acoustic band, and by a typical factor of 1.5 (2.7 at worst) at the lowest frequencies tested, either way. Against published calculations of 12 defects, r²SCAN's added resistivity is within 40% for nine. For three shallow dopants it's about two to four times smaller than theirs, which we haven't explained."}, "results": {"r²SCAN": {"mean_conductivity_at_300_K_W_per_m_K": {"pure": 2250, "1e17 per cm³": 2230, "1e18 per cm³": 2070, "1e19 per cm³": 1440, "1e20 per cm³": 544, "1e21 per cm³": 161}, "defects_per_cm3_that_lower_it_by": {"a tenth": 1.3e+18, "half": 2.1e+19}, "with_1e20_defects_per_cm3": {"fall_at_300_K_percent": 76, "added_thermal_resistivity_at_300_K_m_K_per_kW": 1.4, "conductivity_at_300_K_with_part_of_the_scattering_W_per_m_K": {"the change of mass alone": 570, "the change of the bonds alone": 1100}, "other_conductivities_W_per_m_K": {"at 200 K": {"pure": 4770, "with_defects": 852}, "at 400 K": {"pure": 1540, "with_defects": 485}, "at 600 K": {"pure": 964, "with_defects": 425}, "with boundaries that limit free paths to 20 nm, at 300 K": {"pure": 77.9, "with_defects": 63.0}, "with boundaries that limit free paths to 100 nm, at 300 K": {"pure": 314, "with_defects": 169}, "with boundaries that limit free paths to 1000 nm, at 300 K": {"pure": 1220, "with_defects": 318}}, "below_which_half_of_the_heat_is_carried_by_relaxation_times_at_300_K": {"frequency_THz": {"pure": 14}, "free_path_nm": {"pure": 500}}, "mean_scattering_rates_of_phonons_at_300_K_per_ns": {"4 THz": {"by_the_defects": 1.7, "by_their_mass_alone": 1.5, "by_their_bonds_alone": 0.068, "in_the_pure_crystal": 4.3}, "6 THz": {"by_the_defects": 18, "by_their_mass_alone": 13, "by_their_bonds_alone": 0.36, "in_the_pure_crystal": 8.7}, "8 THz": {"by_the_defects": 320, "by_their_mass_alone": 130, "by_their_bonds_alone": 1.3, "in_the_pure_crystal": 13}, "12 THz": {"by_the_defects": 120, "by_their_mass_alone": 240, "by_their_bonds_alone": 9.3, "in_the_pure_crystal": 19}, "16 THz": {"by_the_defects": 93, "by_their_mass_alone": 74, "by_their_bonds_alone": 70, "in_the_pure_crystal": 21}, "24 THz": {"by_the_defects": 94, "by_their_mass_alone": 75, "by_their_bonds_alone": 71, "in_the_pure_crystal": 40}}}, "lowest_resonance": {"frequency_THz": 8.9}, "the_guest's_neighbours": [{"to": "4 C", "distance_Å": 1.78, "stretching_constant_eV_per_Å2": 30.4}], "C's_neighbours_in_the_pure_crystal": [{"to": "4 C", "distance_Å": 1.54, "stretching_constant_eV_per_Å2": 13.8}], "principal_stiffnesses_against_moving_that_atom_alone_eV_per_Å2": {"Ge": [53.8, 53.8, 53.8], "C in the pure crystal": [46.2, 46.2, 46.2]}}, "HSE06": {"mean_conductivity_at_300_K_W_per_m_K": {"pure": 2510, "1e17 per cm³": 2480, "1e18 per cm³": 2300, "1e19 per cm³": 1580, "1e20 per cm³": 598, "1e21 per cm³": 175}, "defects_per_cm3_that_lower_it_by": {"a tenth": 1.2e+18, "half": 2e+19}, "with_1e20_defects_per_cm3": {"fall_at_300_K_percent": 76, "added_thermal_resistivity_at_300_K_m_K_per_kW": 1.3, "conductivity_at_300_K_with_part_of_the_scattering_W_per_m_K": {"the change of mass alone": 622, "the change of the bonds alone": 1240}, "other_conductivities_W_per_m_K": {"at 200 K": {"pure": 5440, "with_defects": 937}, "at 400 K": {"pure": 1700, "with_defects": 530}, "at 600 K": {"pure": 1060, "with_defects": 466}, "with boundaries that limit free paths to 20 nm, at 300 K": {"pure": 79.3, "with_defects": 64.4}, "with boundaries that limit free paths to 100 nm, at 300 K": {"pure": 323, "with_defects": 175}, "with boundaries that limit free paths to 1000 nm, at 300 K": {"pure": 1300, "with_defects": 334}}, "below_which_half_of_the_heat_is_carried_by_relaxation_times_at_300_K": {"frequency_THz": {"pure": 14}, "free_path_nm": {"pure": 580}}, "mean_scattering_rates_of_phonons_at_300_K_per_ns": {"4 THz": {"by_the_defects": 1.6, "by_their_mass_alone": 1.4, "by_their_bonds_alone": 0.071, "in_the_pure_crystal": 3.3}, "6 THz": {"by_the_defects": 17, "by_their_mass_alone": 12, "by_their_bonds_alone": 0.37, "in_the_pure_crystal": 6.9}, "8 THz": {"by_the_defects": 310, "by_their_mass_alone": 110, "by_their_bonds_alone": 1.3, "in_the_pure_crystal": 11}, "12 THz": {"by_the_defects": 120, "by_their_mass_alone": 260, "by_their_bonds_alone": 9.2, "in_the_pure_crystal": 17}, "16 THz": {"by_the_defects": 91, "by_their_mass_alone": 78, "by_their_bonds_alone": 71, "in_the_pure_crystal": 19}, "24 THz": {"by_the_defects": 95, "by_their_mass_alone": 74, "by_their_bonds_alone": 73, "in_the_pure_crystal": 38}}}, "lowest_resonance": {"frequency_THz": 8.9}, "the_guest's_neighbours": [{"to": "4 C", "distance_Å": 1.77, "stretching_constant_eV_per_Å2": 32.1}], "C's_neighbours_in_the_pure_crystal": [{"to": "4 C", "distance_Å": 1.53, "stretching_constant_eV_per_Å2": 15.6}], "principal_stiffnesses_against_moving_that_atom_alone_eV_per_Å2": {"Ge": [55.0, 55.0, 55.0], "C in the pure crystal": [48.9, 48.9, 48.9]}}, "PBEsol": {"mean_conductivity_at_300_K_W_per_m_K": {"pure": 2220, "1e17 per cm³": 2200, "1e18 per cm³": 2050, "1e19 per cm³": 1440, "1e20 per cm³": 550, "1e21 per cm³": 159}, "defects_per_cm3_that_lower_it_by": {"a tenth": 1.4e+18, "half": 2.2e+19}, "with_1e20_defects_per_cm3": {"fall_at_300_K_percent": 75, "added_thermal_resistivity_at_300_K_m_K_per_kW": 1.4, "conductivity_at_300_K_with_part_of_the_scattering_W_per_m_K": {"the change of mass alone": 573, "the change of the bonds alone": 1100}, "other_conductivities_W_per_m_K": {"at 200 K": {"pure": 4770, "with_defects": 855}, "at 400 K": {"pure": 1510, "with_defects": 490}, "at 600 K": {"pure": 934, "with_defects": 425}, "with boundaries that limit free paths to 20 nm, at 300 K": {"pure": 79.5, "with_defects": 64.6}, "with boundaries that limit free paths to 100 nm, at 300 K": {"pure": 319, "with_defects": 174}, "with boundaries that limit free paths to 1000 nm, at 300 K": {"pure": 1210, "with_defects": 326}}, "below_which_half_of_the_heat_is_carried_by_relaxation_times_at_300_K": {"frequency_THz": {"pure": 14}, "free_path_nm": {"pure": 490}}, "mean_scattering_rates_of_phonons_at_300_K_per_ns": {"4 THz": {"by_the_defects": 1.8, "by_their_mass_alone": 1.6, "by_their_bonds_alone": 0.077, "in_the_pure_crystal": 4.1}, "6 THz": {"by_the_defects": 21, "by_their_mass_alone": 15, "by_their_bonds_alone": 0.41, "in_the_pure_crystal": 8.2}, "8 THz": {"by_the_defects": 440, "by_their_mass_alone": 150, "by_their_bonds_alone": 1.4, "in_the_pure_crystal": 13}, "12 THz": {"by_the_defects": 110, "by_their_mass_alone": 200, "by_their_bonds_alone": 11, "in_the_pure_crystal": 19}, "16 THz": {"by_the_defects": 96, "by_their_mass_alone": 71, "by_their_bonds_alone": 85, "in_the_pure_crystal": 22}, "24 THz": {"by_the_defects": 89, "by_their_mass_alone": 78, "by_their_bonds_alone": 62, "in_the_pure_crystal": 42}}}, "lowest_resonance": {"frequency_THz": 8.6}, "the_guest's_neighbours": [{"to": "4 C", "distance_Å": 1.78, "stretching_constant_eV_per_Å2": 30.2}], "C's_neighbours_in_the_pure_crystal": [{"to": "4 C", "distance_Å": 1.54, "stretching_constant_eV_per_Å2": 14.2}], "principal_stiffnesses_against_moving_that_atom_alone_eV_per_Å2": {"Ge": [51.7, 51.7, 51.7], "C in the pure crystal": [45.1, 45.1, 45.1]}}}, "agreement": "At 300 K, 1e20 of these defects per cm³ lower the mean conductivity by 76% in r²SCAN, 76% in HSE06 and 75% in PBEsol. So the methods agree closely on the added resistivity, whose largest value is 1.09 times the smallest. Beside that of the C that it replaces, the guest's mean stiffness is 16% higher in r²SCAN, 13% higher in HSE06 and 15% higher in PBEsol. In every method the change of mass alone scatters more than that of the bonds. The lowest resonance is at 8.9 THz in r²SCAN, 8.9 THz in HSE06 and 8.6 THz in PBEsol.", "structure": {"host": {"cell_in_Å": {"r²SCAN": {"a": 3.561}, "HSE06": {"a": 3.543}, "PBEsol": {"a": 3.555}}, "sites_in_r²SCAN": [["C", "8a", 0.125, 0.125, 0.125]], "origin_choice": 2, "starting_structure": "a measured one from the Crystallography Open Database"}, "the_guest's_place_in_r²SCAN_as_fractions_of_the_cell": [0.125, 0.125, 0.125], "nearby_atoms_in_r²SCAN_in_Å_from_the_guest_with_x_along_a_and_y_in_the_plane_of_a_and_b": [["Ge", 0.0, 0.0, 0.0], ["C", 1.03, -1.03, 1.03], ["C", 1.03, 1.03, -1.03], ["C", -1.03, 1.03, 1.03], ["C", -1.03, -1.03, -1.03], ["C", -0.02, 1.82, 1.82], ["C", -0.02, -1.82, -1.82], ["C", -1.82, -1.82, -0.02], ["C", -1.82, 0.02, 1.82], ["C", 1.82, 1.82, -0.02], ["C", 1.82, 0.02, -1.82], ["C", 0.02, 1.82, -1.82], ["C", -1.82, -0.02, -1.82], ["C", -1.82, 1.82, 0.02], ["C", 0.02, -1.82, 1.82], ["C", 1.82, -1.82, 0.02], ["C", 1.82, -0.02, 1.82]]}, "notes": {"on all the methods": ["These values are for this defect alone, spread at random, with no clusters or precipitates. The higher concentrations may be far more than the crystal can dissolve.", "Spin–orbit coupling is left out.", "In r²SCAN, the added resistivity at 1e20 per cm³ changes by 1% without the finest mesh of wavevectors, by relaxation times, and by 0.11% if the second neighbours' own force constants come from the strain alone.", "The pure crystal's own force constants and scattering rates were calculated once beforehand, in 65 core-hours, which the runs below leave out."]}, "run_times": ["r²SCAN relaxation in VASP (64 atoms): 116 s on 32 vCPUs (AMD EPYC).", "r²SCAN relaxation in VASP, 2 runs (64 to 216 atoms): 27 to 451 s each on 16 vCPUs (AMD EPYC).", "r²SCAN force constants in VASP, 2 runs (64 to 216 atoms): 245 to 1,493 s each on 16 vCPUs (AMD EPYC, Intel Xeon).", "the change in the force constants, and the supercell's stability, 4 runs: 2 s each on 4 vCPUs (AMD EPYC).", "the T-matrix, and the Boltzmann equation in phono3py, 3 runs: 281 to 430 s each on 16 vCPUs (Intel Xeon).", "the scattering's phase shifts, for any resonances, 3 runs: 99 to 103 s each on 16 vCPUs (AMD EPYC).", "HSE06 relaxation in VASP (64 atoms): 98 s on 16 vCPUs (Intel Xeon).", "HSE06 force constants in VASP (64 atoms): 539 s on 16 vCPUs (AMD EPYC).", "PBEsol relaxation in VASP (64 atoms): 21 s on 16 vCPUs (Intel Xeon).", "PBEsol force constants in VASP (64 atoms): 96 s on 16 vCPUs (AMD EPYC)."]}